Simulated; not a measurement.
{"formula": "Ag3Ga(PO4)2", "space_group": "C2/m", "property": "refractive index and optical absorption", "method": {"name": "r²SCAN by independent particles, moved to HSE06's gap, without excitons, local fields, phonons or spin–orbit coupling", "program": "dft", "known_error": "In our tests on 54 crystals with direct gaps over 1.2 eV, it missed the refractive index measured below the gap by 3% on average, while Abbe numbers were about a quarter too high, and absorption near the edge was often only half the measured."}, "notes": ["The onsets share the error of HSE06's gap. In our tests on 80 compounds of Cu or Ag, HSE06 missed the measured gap by 0.35 eV on average, and was usually too narrow.", "The remaining notes are on the crystal's structure and ground state.", "r²SCAN puts Cu's and Ag's filled d levels too high, so such a compound's gap is typically 0.8 to 1.5 eV too narrow, and can close."], "values": {"refractive_index_at_long_wavelengths": 1.87, "electronic_permittivity": 3.51, "refractive_index_at_589_nm": 1.9, "refractive_index_at_589_nm_by_polarisation": {"at 18° from c": 1.89, "along b": 1.91, "at 12° from a": 1.91}, "birefringence_at_long_wavelengths": 0.021, "birefringence_at_589_nm": 0.023, "abbe_number": 39, "onset_of_direct_absorption_at_1_per_μm_eV": 4.21, "onset_above_band_gap_eV": 1.03, "onset_of_direct_absorption_at_10_per_μm_eV": 5.24, "direct_absorption_at_589_nm_per_μm": 0, "efficiency_of_an_ideal_solar_cell_0.5_μm_thick_by_direct_absorption_percent": 0.2}, "structure": {"cell": {"a": 8.454, "b": 5.277, "c": 7.443, "beta": 95.47}, "sites": [["Ag", "2a", 0, 0, 0], ["Ag", "4i", 0.3493, 0, 0.8403], ["Ga", "2c", 0, 0, 0.5], ["P", "4i", 0.3351, 0, 0.3042], ["O", "4i", 0.2215, 0, 0.4496], ["O", "4i", 0.2455, 0, 0.1132], ["O", "8j", 0.055, 0.2632, 0.6851]], "relaxed_in": "r²SCAN", "starting_structure": "a calculated one, made by putting other elements into a structure from the Materials Project or the Crystallography Open Database and relaxing it with the learned potential PET-OMat"}, "ground_state": {"method": "r²SCAN", "program": "dft", "energy_above_hull_meV_per_atom": 14, "magnetic_order": "none"}, "notes_on_the_results": {"notes": ["Every transition is moved up by 1.19 eV, which makes the least direct gap 3.39 eV, as in HSE06. The band gap in HSE06 is 3.17 eV, and without phonons nothing is absorbed between the two.", "The transition across r²SCAN's least direct gap, at Γ, is forbidden or nearly so: its Kane energy 2|p|²/m is under 0.01 eV. The first transition at that point whose mean Kane energy is 1 eV or more lies 2.74 eV higher.", "Direct absorption that is under 1 per μm, but can still matter in a thick piece, begins at the least direct gap of 3.39 eV.", "Some polarisation reaches 1 per μm at 4.07 eV, and at 4.49 eV all of them do, a spread of 0.42 eV. The first polarisation lies along c and the last along a, 86° apart.", "Up to 10 eV, the mean ε₂, smoothed, has peaks of 3.2 at 8.6 eV and 2.9 at 9.6 eV.", "Sunlight (AM1.5G) offers 1.1 mA/cm² above the band gap of 3.17 eV, of which a film 500 nm thick on a mirror, with no reflection at its front, absorbs 0.1 by direct transitions. With only the radiative loss of a perfect absorber with that gap, a film's efficiency would be 0.2%."]}, "run_times": {"this_property": ["HSE06 single point with band energies (14 atoms, 63 k-points, bands at 6 k-points): 26 s on 16 vCPUs (AMD EPYC).", "r²SCAN single point with independent-particle optics, 2 runs (14 atoms, 108 k-points): 16 s (1 k-point for the optics, 20 empty bands) and 4.7 min (39 empty bands) on 4 vCPUs (AMD EPYC).", "Together these used 27 vCPU-minutes."]}}